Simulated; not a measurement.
{"title": "Diffusion of Sb through Ni₂Si, by Ni vacancies", "series": ["Guests in Ni₂Si, on the Ni site", "Sb in silicides, on a metal's site"], "method": "Plane-wave PAW DFT in our DFT code, in a neutral periodic cell of the ideal crystal, of fixed size, at 0 K, with no zero-point energy or spin–orbit coupling. The learned potential PET-OMat-S 1.0 proposed starting structures, and gives none of the values. r²SCAN relaxed them with quicker settings: a 2×2×2 k-mesh, a smearing of 0.2 eV, coarser grids, larger cores for a host's late metals, and plane waves that fade out around 390 eV. r²SCAN's energies are single points at those structures, on a 7×7×6 mesh (interpolated from a coarser one) with that cutoff at 510 eV and a search for lower electronic and magnetic states, and are extrapolated from a smearing of 0.1 eV to none. PBEsol, RPBE and optB86b-vdW gave single points on the coarse mesh, with spin only where r²SCAN has moments and with those structures stretched to each one's own lattice, and take r²SCAN's correction for the mesh.", "search": "The potential found 50 forms and tried 129 paths between them. r²SCAN then made 41 relaxations, screened the saddles that could matter by single points, and made 19 climbing-image elastic bands, from bent starts. No saddle's vibrations were calculated. The search allows one vacancy, within 4.6 Å of the guest, and at most one host atom on a wrong site, so it leaves out clusters of vacancies. This is diffusion through the perfect lattice, while in a real film grain boundaries are often much faster.", "definitions": "The migration barrier is the highest saddle of the lowest path found on which the guest can travel without end, over the defect's lowest form. The pair has to travel as a whole, so the vacancy must also get round the guest, or leave it and come back. A binding energy is positive where the two attract. The activation energies are the highest saddle over the lone guest on its site, with and without the cost of making the vacancy, and hold at low temperature while few guests are paired. But where a vacancy costs less than the binding energy, most guests on these sites are paired in equilibrium, so the one with equilibrium vacancies counts from the pair, and equals the migration barrier. Clusters aren't allowed for. A guest that prefers another sort of site has to pay that difference too. A removed host atom goes to a reservoir at either of two limits. Each is where the host meets that pure element (face-centred cubic Ni; diamond-cubic Si) or, if that comes first, where the other element's vacancies cost nothing. Each method has its own limits, which are named as in r²SCAN. These are outer bounds, which ignore antisites, the host's other compounds and any that the guest would form. A relaxation volume is by how much the defect would swell the crystal at a fixed shape (which the bulk modulus also assumes), and directions are on the conventional cell's three axes.", "known_errors": "Against measurements, the main method's activation energies with equilibrium vacancies, taken at a pure element's chemical potential or midway between the two and not at these records' narrower limits, were 51% off on average (2.25 eV, and at worst 101% too high, for Mo in MoSi₂) for 10 cases in TiC, ZrC, NbC, NiAl, MoSi₂, TiSi₂, CoSi₂ and TiN, and 9 were too high. That misses our mark for the values. The other functionals erred alike. The cell's size and the search's limits explain a part. The rest, which wasn't tested, is probably that real samples are off stoichiometry, and diffuse by clusters of defects or along boundaries. So diffusion in a real film may be many decades faster. The barrier wasn't checked apart from the other terms. In tests, a final mesh 1.6 times as dense moved 9 barriers by 0.01 eV on average (0.4% of their size, and 0.03 eV at most), and 21 vacancies' formation energies by 0.03 eV on average (1.4% of their size, and 0.13 eV at most). Cells of twice the size moved 14 barriers by 0.09 eV on average (3.0% of their size, and 0.39 eV at most), and 12 vacancies' formation energies by 0.07 eV on average (2.3% of their size, and 0.29 eV at most). VASP in our DFT code's place moved 7 barriers by 0.01 eV on average (0.3% of their size, and 0.02 eV at most), and 4 vacancies' formation energies by 0.01 eV on average (0.3% of their size, and 0.02 eV at most). The search can miss a lower path or form. Of 53 routes that a test searched again, twice as hard and with other potentials, 4 ended with a saddle or a resting form over 0.1 eV lower, and 2 with one that much higher, by up to 23% of the barrier. Binding energies are less sure in proportion. The denser mesh moved 7 of them by 0.03 eV on average (9% of their size, and 0.06 eV at most), and the larger cells moved 10 by 0.04 eV (10%, and 0.14 eV at most).", "doubts": ["Some of these results are doubtful; see the notes after them."], "host": {"name": "Ni₂Si", "structure": "Co₂Si type", "space_group": "Pnma (62)", "r²SCAN lattice constants, Å": [4.93, 3.698, 7.01], "r²SCAN bulk modulus, GPa": 219, "supercell": "96 sites, at least 10.19 Å from their images", "formation energy, eV per atom": {"r²SCAN": -0.53, "PBEsol": -0.62, "RPBE": -0.51, "optB86b-vdW": -0.54}, "r²SCAN mean Bader charges, e": {"Ni": -0.28, "Si": 0.56}, "r²SCAN chemical potentials, in eV from the pure elements'": {"Ni-rich": {"Ni": 0.0, "Si": -1.58}, "Si-rich": {"Si": 0.0}}}, "values": {"migration barrier, eV": {"r²SCAN": 1.57, "PBEsol": 1.61, "RPBE": 1.32, "optB86b-vdW": 1.45}, "vacancy's formation energy, eV": {"against pure Ni": {"r²SCAN": 1.15, "PBEsol": 1.26, "RPBE": 1.13, "optB86b-vdW": 1.16}, "Ni-rich": {"r²SCAN": 1.15, "PBEsol": 1.26, "RPBE": 1.13, "optB86b-vdW": 1.16}, "Si-rich": {"r²SCAN": 0.36, "PBEsol": 0.32, "RPBE": 0.36, "optB86b-vdW": 0.36}}, "activation energy with equilibrium vacancies, eV": {"Ni-rich": {"PBEsol": 2.19, "RPBE": 1.79, "optB86b-vdW": 1.94}, "Si-rich": {"r²SCAN": 1.57, "PBEsol": 1.61, "RPBE": 1.32, "optB86b-vdW": 1.45}}, "the path's highest hop that moves the guest": {"in which": "the guest moves 2.22 Å", "its top over the lowest pair, eV": {"r²SCAN": 1.27, "PBEsol": 1.2, "RPBE": 0.96, "optB86b-vdW": 1.05}}, "directions": "That barrier is for travel along [0 1 0] or any equivalent. A vacancy that goes further than 4.6 Å from the guest wasn't tried, and might open more directions at that barrier.", "migration barrier within the (0 0 1) plane or any equivalent (an upper bound), eV": {"r²SCAN": 1.66, "PBEsol": 1.65, "RPBE": 1.41, "optB86b-vdW": 1.52}, "migration barrier in all three dimensions (an upper bound), eV": {"r²SCAN": 1.71, "PBEsol": 1.71, "RPBE": 1.43, "optB86b-vdW": 1.56}}, "rates": {"about": "Each is log₁₀ of a rate in s⁻¹, as ν exp(−E/kT) with that functional's energy. ν is 3.3 THz, the frequency in a sine-shaped well of the limiting hop's r²SCAN height, length and mass. That leaves out the entropy and the number of equivalent hops, which can add two or more decades, and an error of 0.1 eV is 0.75 decades at 400 °C.", "one pair's passages over the highest saddle": {"100 °C": {"r²SCAN": -8.7, "PBEsol": -9.3, "RPBE": -5.3, "optB86b-vdW": -7.1}, "400 °C": {"r²SCAN": 0.7, "PBEsol": 0.4, "RPBE": 2.7, "optB86b-vdW": 1.6}, "800 °C": {"r²SCAN": 5.1, "PBEsol": 4.9, "RPBE": 6.3, "optB86b-vdW": 5.7}}}, "the lowest form, in r²SCAN": {"form": "The guest is on a site of Si, 0.5 Å from its centre. Empty or shared site: Ni (1.8 Å from the guest). An atom of Si (2.7 Å from the guest) stands on a site of Ni.", "guest's nearest atoms' distances, Å": {"Ni": [2.37, 2.4, 2.49, 2.5, 2.51, 2.51, 2.68, 2.9], "Si": [2.74, 2.87, 3.0]}, "guest's Bader charge, e": 0.36, "guest's Bader volume, Å³": 16.8, "guest's moment, μB": 0.0, "relaxation volume, Å³": 9.4, "atoms around the guest (x y z from it, Å)": "Ni -0.16 -0.38 2.34; Ni -1.07 1.60 -1.43; Ni -1.54 1.57 1.17; Ni 0.53 -0.40 -2.40; Ni 2.43 -0.35 -0.52; Ni 0.92 -2.31 0.34; Ni -2.60 -0.42 -0.51; Si -1.02 -2.20 -1.28; Si 2.20 -0.38 1.81; Ni -1.51 -2.22 1.08; Si 1.85 1.49 -1.82; Si -2.74 -0.35 1.81; Si -0.30 3.30 -0.09; Si 1.96 -2.21 -1.80"}, "the highest saddle, in r²SCAN": {"on a hop in which": "an atom of Ni moves 2.53 Å", "that atom's nearest atoms' distances, Å": {"Si": [2.22, 2.22, 2.24], "Ni": [2.55, 2.6, 2.61, 2.84], "Sb": [2.66]}, "guest's nearest atoms' distances, Å": {"Ni": [2.5, 2.57, 2.59, 2.63, 2.66, 2.67, 2.67, 2.81], "Si": [2.59, 2.61, 2.64, 2.67, 3.14]}, "guest's Bader charge, e": 0.14, "guest's Bader volume, Å³": 16.8, "guest's moment, μB": 0.0, "relaxation volume, Å³": 14.3, "atoms around the guest (x y z from it, Å)": "Ni -0.41 0.29 -2.45; Ni -0.84 -1.68 1.75; Ni -1.53 1.96 -0.71; Si 1.20 -1.96 -1.20; Si -2.49 0.28 0.73; Ni 1.67 -1.68 1.13; Si 0.91 2.16 -1.23; Ni -2.22 -0.97 -1.09; Ni 1.60 1.86 1.04; Ni 2.05 0.15 -1.69; Si 0.35 0.16 2.64; Ni -0.83 2.00 1.79; Si 3.09 0.15 0.54"}, "path": {"about": "Energies here are r²SCAN's with the quicker settings, over form A, which is the lowest with the final ones. These hops can be repeated without end, and each round advances the guest by 1.85 Å along [0 1 0] on average.", "forms": {"A": {"energy, eV": 0.0, "form": "The guest is on a site of Si, 0.5 Å from its centre. Empty or shared site: Ni (1.8 Å from the guest). An atom of Si (2.7 Å from the guest) stands on a site of Ni."}, "B": {"energy, eV": 0.74, "form": "The guest is on a site of Ni, 0.22 Å from its centre. Empty site: Ni (2.4 Å from the guest)."}, "C": {"energy, eV": 0.92, "form": "The guest is on a site of Ni, 0.12 Å from its centre. Empty site: Ni (3.5 Å from the guest)."}}, "hops": [{"from": "B", "to": "C", "in which": "an atom of Ni moves 2.53 Å", "top, eV": 1.58}, {"from": "C", "to": "B", "in which": "an atom of Ni moves 2.53 Å", "top, eV": 1.58}, {"from": "B", "to": "B", "in which": "the guest moves 2.22 Å", "top, eV": 1.31}]}, "notes_on_the_results": {"doubts": ["A host atom's hop limits the path, and atoms can take wrong sites well under its top. Cycles with two host atoms on wrong sites weren't tried, so the barrier is an upper bound.", "The host's atoms are arranged otherwise in the lowest pair than round the lone vacancy. The other methods take r²SCAN's choice for each, which may itself make their binding energies differ."]}, "run_times": ["r²SCAN relaxation of the perfect supercell, in our DFT code (96 atoms): 31 s on 16 vCPUs (AMD EPYC).", "r²SCAN single points at the full cutoff, on the fine mesh with a search for lower electronic states, and on the coarse mesh, in our DFT code, 14 runs (95 to 96 atoms): 29 to 59 s each on one H100.", "single points in PBEsol, RPBE, optB86b-vdW, in our DFT code, 4 runs (95 to 96 atoms): 11 to 52 s each on one H100.", "relaxations of a reference crystal or molecule in each functional, in our DFT code, 8 runs (1 to 12 atoms): 6 to 54 s each on 8 vCPUs (AMD EPYC).", "a search for forms and paths with the learned potential PET-OMat-S 1.0, which only proposes structures (95 atoms): 463 s on 8 vCPUs (Intel Xeon).", "a stretch of the search for the lowest path, which is many r²SCAN relaxations and elastic bands, in our DFT code (95 atoms): 279 s on one H100.", "a search for single sites' forms with the learned potential PET-OMat-S 1.0, which only proposes structures, 2 runs (95 to 96 atoms): 81 to 501 s each on 4 vCPUs (AMD EPYC).", "r²SCAN relaxations of one site, in our DFT code, 2 runs (95 to 96 atoms): 95 to 171 s each on 8 vCPUs (AMD EPYC, AMD EPYC 9755)."]}